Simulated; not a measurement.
{"formula": "C9H16ClCuNO8", "space_group": "P-1", "property": "band gap", "method": {"name": "HSE06, without phonons or spin–orbit coupling", "program": "dft", "known_error": "In our tests on nine magnetic oxides of copper, HSE06's gap was always wider than the measured one, by 1.4 eV on average."}, "notes": ["The least direct gap is taken within one spin.", "Excitations within a partly filled d shell can absorb light far below this gap.", "Coordinates of k are in the reciprocal axes of the conventional cell.", "The remaining notes are on the crystal's structure and ground state.", "r²SCAN binds monovalent Cu in oxides too weakly against divalent Cu and the metal, by about 0.1 eV for each Cu atom in our test against measurement. So it makes Cu₂O unstable against CuO and Cu, though the real one is stable.", "r²SCAN+rVV10 can choose the wrong magnetic order, or give one to a crystal that really has none."], "caution": "The crystal's structure or ground state is in some doubt; see the notes after the results.", "structure": {"cell": {"a": 8.832, "b": 8.728, "c": 10.114, "alpha": 79.34, "beta": 80.23, "gamma": 63.29}, "sites": [["N", "2i", 0.212, 0.079, 0.2837], ["H", "2i", 0.0059, 0.303, 0.3401], ["H", "2i", 0.0409, 0.214, 0.5845], ["H", "2i", 0.1271, 0.1161, 0.8249], ["H", "2i", 0.1392, 0.4039, 0.1558], ["H", "2i", 0.1515, 0.848, 0.1329], ["H", "2i", 0.1735, 0.3527, -0.009], ["H", "2i", 0.2124, 0.3492, 0.7269], ["H", "2i", 0.2333, 0.4537, 0.5848], ["H", "2i", 0.2598, 0.6562, 0.1966], ["H", "2i", 0.278, 0.0361, 0.0829], ["H", "2i", 0.2793, 0.9256, 0.6571], ["H", "2i", 0.3131, 0.0669, 0.8372], ["H", "2i", 0.3253, 0.547, 0.7289], ["H", "2i", 0.4191, 0.8528, 0.2375], ["H", "2i", 0.4719, 0.7439, 0.4803], ["H", "2i", 0.496, 0.576, 0.7169], ["Cu", "2i", 0.3246, 0.6612, 0.9429], ["C", "2i", 0.0074, 0.1612, 0.1188], ["C", "2i", 0.1061, 0.1807, 0.3772], ["C", "2i", 0.1279, 0.1286, 0.5125], ["C", "2i", 0.1846, 0.1409, 0.1387], ["C", "2i", 0.2144, 0.301, 0.0921], ["C", "2i", 0.2601, 0.9704, 0.5515], ["C", "2i", 0.3414, 0.9252, 0.3192], ["C", "2i", 0.3676, 0.8678, 0.4534], ["C", "2i", 0.4006, 0.2594, 0.0882], ["O", "2i", 0.0211, 0.9696, 0.8475], ["O", "2i", 0.0957, 0.6921, 0.9302], ["O", "2i", 0.2052, 0.1673, 0.8206], ["O", "2i", 0.2252, 0.4535, 0.6824], ["O", "2i", 0.2622, 0.7454, 0.1208], ["O", "2i", 0.3754, 0.6191, 0.7539], ["O", "2i", 0.4389, 0.3871, 0.0495], ["O", "2i", 0.4934, 0.8901, 0.8794], ["Cl", "2i", 0.2545, 0.492, 0.3686]], "relaxed_in": "r²SCAN+rVV10", "starting_structure": "a measured one from the Crystallography Open Database"}, "values": {"band_gap_eV": 4.25, "gap_type": "between opposite spins", "valence_top_at": "zone-boundary point k = (0, 0.5, 0.5)", "conduction_bottom_at": "zone-boundary point k = (0, 0.5, 0)", "least_direct_gap_eV": 4.28, "least_direct_gap_at": "zone-boundary point k = (0, 0.5, 0)", "sizes_of_the_largest_moments_within_atomic_spheres_μB": {"Cu": 0.77}}, "ground_state": {"method": "r²SCAN+rVV10", "program": "dft", "energy_above_hull_meV_per_atom": 144, "band_gap_eV": 1.86, "magnetic_order": "ferromagnetic", "kind_of_order_is_decided_in_this_method": false}, "notes_on_the_results": {"notes": ["The valence top is in the majority spin, and the conduction bottom in the other.", "The remaining notes are on the crystal's structure and ground state.", "Its volume ends 5% smaller than in the measured structure from which it began. The calculation leaves out thermal and zero-point expansion.", "The magnetic order is undecided, since the lowest states are too close to rank with confidence."]}, "run_times": {"this_property": ["HSE06 single point with band energies (72 atoms, 12 k-points, bands at 6 k-points, spin-polarised): 65 s on 32 vCPUs (AMD EPYC)."]}}